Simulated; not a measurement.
{"formula": "Nb3Si", "space_group": "I-4", "property": "dilute substitutional solute", "of": {"solute": "Sr"}, "method": {"name": "r²SCAN supercell, relaxed in a fixed cell and corrected for its strain", "program": "dft", "known_error": "In pure non-magnetic metals, plain r²SCAN missed 22 measured heats of solution by 0.13 eV on average and up to 0.5, 32 changes of volume by 0.6 Å³ and up to 3.8, with transition metals' the worst, and 18 bindings with a vacancy by 0.07 eV and up to 0.2, and all three heats at saturation were 0.3 to 0.7 eV too high; no compound was checked."}, "notes": ["One atom of Sr took the place of one of Nb or Si in a supercell of 48 atoms that repeats every 10.3 Å, and the atoms were relaxed in the fixed cell. Each of four unlike sites was calculated.", "An element's sites are numbered in the order in which the structure lists them."], "caution": "The crystal's structure or ground state is in some doubt; see the notes after the results.", "values": {"heat_of_solution_from_its_element_eV": null, "heat_of_solution_at_saturation_eV": null, "change_of_volume_Å3_per_solute_atom": null}, "structure": {"cell": {"a": 10.292, "c": 5.147}, "sites": [["Nb", "8g", 0.014, 0.143, 0.2356], ["Nb", "8g", 0.0822, 0.5968, 0.0124], ["Nb", "8g", 0.1926, 0.7165, 0.4961], ["Si", "8g", 0.0263, 0.2086, 0.7323]], "relaxed_in": "r²SCAN", "starting_structure": "a calculated one from the Materials Project"}, "ground_state": {"method": "r²SCAN", "program": "dft", "energy_above_hull_meV_per_atom": 47, "magnetic_order": "none"}, "notes_on_the_results": {"notes": ["With the Sr on Nb3, a check fails. One Si lies 5.7 Å away, about as far as the supercell reaches, yet its bond to one Nb, which is 5.1 Å from the defect, goes from 2.90 to 3.15 Å. So the distortion may be that of the defect and its copies together, and a lone one's may differ. So the numbers below are only as calculated, and none counts as a value.", "Its heat of solution on Nb3 is 3.82 eV, counted from fcc Sr (space group Fm-3m, ferromagnetic in r²SCAN, unlike the real metal; the moments lower that metal by about 8 meV per Sr atom). By these energies the host lies above a mixture of other phases, and so can't grow in equilibrium. The conditions that those would set stand in for its growth, with a chemical potential, counted from the element at 0 K, of 0.00 eV for Nb. The heat would be 3.82 eV on Nb1, 3.84 eV on Nb2 and 5.50 eV on Si. None of the compounds of Sr that were calculated would form first in that growth, so the heat at saturation is the same. The higher the heat at saturation, the less dissolves. The host lies 47 meV per atom above its competing phases of other formulas, and is taken as level with them for the chemical potentials, which is a convention: setting them by the host and some of those phases could move a heat by many times that much.", "With the Sr on Nb3, relaxing moves the nearest atoms: 3 Si by between 0.01 Å inwards and 0.34 Å outwards; 6 Nb by between 0.08 Å inwards and 0.19 Å outwards. The Sr ends 0.21 Å off the site, and as nearest neighbours has 11 Nb at 2.85 to 3.41 Å and 4 Si at 2.85 to 3.26 Å. By the cell's stress and the host's bulk modulus, each atom of Sr would swell the crystal by 5.7 Å³, or 33% of a mean atom's volume. For the fixed cell's strain, 0.02 eV has been taken off its energy there. This state has no moments, and no run started with one on the solute.", "On Nb1 the Sr would change the volume by +12.4 Å³, and has 4 Si at 2.80 Å and 8 Nb at 2.96 to 3.26 Å. On Nb2 it would change the volume by +11.7 Å³, and has 7 Nb at 2.71 to 3.21 Å and 2 Si at 2.82 to 2.88 Å. On Si it would change the volume by +15.6 Å³, and has 9 Nb at 2.72 to 3.28 Å.", "No site between the atoms was calculated. Each cell was relaxed again after the Sr had been pushed 0.3 Å off its place, so that no symmetry could hold it. That gained no more than 0.02 eV. A lower form may still have been missed. Zero-point motion and the entropy of vibrations are left out.", "The remaining notes are on the crystal's structure and ground state.", "Another structure of this formula, a measured one (COD 2106741) in space group P4_2/n, lies 36 meV per atom below the crystal."]}, "run_times": {"this_property": ["Choice of a supercell: 2 s on 16 vCPUs (AMD EPYC).", "r²SCAN single point (16 atoms, 600 k-points): 64 s on 16 vCPUs (AMD EPYC).", "r²SCAN single point, 10 runs: from 50 s (16 atoms, 600 k-points) to 3.3 min (48 atoms, 200 k-points) on 16 vCPUs (AMD EPYC), summing to 21 min.", "r²SCAN relaxation in a fixed cell, 12 runs (48 atoms, 3×3×3 k-mesh): from 52 s (5 steps) to 1.9 min (9 steps) on 16 vCPUs (AMD EPYC), summing to 15 min.", "Together these used 10 vCPU-hours.", "Its runs, timed or not, include those on the perfect crystal, but not any shared ones behind its elements' energies and its competing phases."]}}